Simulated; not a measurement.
{"formula": "La4YMg2", "space_group": "R-3m", "property": "electric field gradients and quadrupole couplings", "method": {"name": "r²SCAN", "program": "dft", "known_error": "In our tests on 74 crystals, 83 quadrupole couplings of various elements lay typically 10% from the measured ones, and within 25% four times in five, though small ones can be far off."}, "notes": ["The gradients are for atoms at rest. Vzz is the tensor's principal value of largest size. A coupling is the size of eQVzz/h, for the isotope's tabulated quadrupole moment Q (Stone, IAEA, INDC(NDS)-0833, 2021). A site's number counts its element's sites in the structure's order."], "caution": "Some of these results are doubtful; see the notes after them.", "values": {"sites": {"La1": {"Vzz_1e21_V_per_m2": -16.3, "asymmetry": 0.0, "Vzz_axis": "along c (towards a neighbouring Mg)", "isotope": "139La", "quadrupole_coupling_size_MHz": 81.1, "highest_NQR_line_MHz": 17.4}, "La2": {"Vzz_1e21_V_per_m2": -8.53, "asymmetry": 0.0, "Vzz_axis": "along c (towards a neighbouring Mg)", "isotope": "139La", "quadrupole_coupling_size_MHz": 42.5, "highest_NQR_line_MHz": 9.11}, "Y": {"Vzz_1e21_V_per_m2": -1.25, "asymmetry": 0.0}, "Mg": {"Vzz_1e21_V_per_m2": 0.01}}}, "structure": {"cell": {"a": 5.637, "c": 25.542}, "sites": [["La", "6c", 0, 0, 0.1554], ["La", "6c", 0, 0, 0.4224], ["Y", "3a", 0, 0, 0], ["Mg", "6c", 0, 0, 0.2894]], "relaxed_in": "r²SCAN", "starting_structure": "a calculated one from the Alexandria database"}, "ground_state": {"method": "r²SCAN", "program": "dft", "energy_above_hull_meV_per_atom": 61, "magnetic_order": "none"}, "notes_on_the_results": {"notes": ["At Y and Mg, a coarser mesh of k-points may change the gradient by up to a quarter, or by 0.04 × 10²¹ V/m² where it is small.", "At Mg the asymmetry comes out as 0.00, and 25Mg's coupling and highest NQR line as 0.032 and 0.009 MHz. Only Vzz is given as a value, and it shows only that the gradient is near zero, since in a metal so small a one may be mostly the k-mesh's noise."]}, "run_times": {"this_property": ["r²SCAN single point with electric field gradients (7 atoms, 2,048 k-points): 13 s on 16 vCPUs (AMD EPYC).", "r²SCAN single point with electric field gradients (7 atoms, 864 k-points): 23 s on 4 vCPUs (AMD EPYC).", "Together these used 5.0 vCPU-minutes."]}}